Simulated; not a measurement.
{"formula": "Ta4VRu3", "space_group": "P4/mmm", "property": "optical response and colour of a metal", "method": {"name": "r²SCAN", "program": "dft", "known_error": "In our tests on 21 metals, its reflectance near 633 nm missed the measured one by 4 percentage points in the median, but by 19 to 28 in copper, TiN and AuAl₂, and in an earlier test by 38 in VN."}, "notes": ["The spectrum is that of independent particles, without local fields or spin–orbit coupling. The free electrons' damping isn't calculated, but taken as 0.1 eV. The transitions between bands are smeared by 0.1 eV, and their lifetimes, which would smooth peaks and dips, are left out.", "A reflectance is a flat surface's at normal incidence, and the colour is that of its mirror reflection in daylight. They and ε are means over polarisations. The film is free-standing and has that mean ε, and the sunlight is AM1.5G. The sphere is far smaller than the wavelength, and a value for a range is a mean over photon energy.", "The lowest plasmon is taken as the first energy at which ε₁ rises through zero with an ε₂ under 2, or under 5 if that zero is sharp. The strongest peak of energy loss can lie far higher. Over 8 eV ε₁ often grazes zero, so the plasmon can be many eV wide, and another zero could have counted. Its energy hasn't been tested against measurement."], "caution": "The crystal's structure or ground state is in some doubt; see the notes after the results.", "structure": {"cell": {"a": 4.445, "c": 6.307}, "sites": [["Ta", "4i", 0, 0.5, 0.2447], ["V", "1a", 0, 0, 0], ["Ru", "1b", 0, 0, 0.5], ["Ru", "1c", 0.5, 0.5, 0], ["Ru", "1d", 0.5, 0.5, 0.5]], "relaxed_in": "r²SCAN", "starting_structure": "a guess, made by putting other elements into another crystal's structure, and relaxing or resizing it with learned potentials"}, "values": {"unscreened_plasma_energy_of_free_electrons_eV": 3.89, "least_unscreened_plasma_energy_over_polarisations_eV": 3.7, "polarisation_of_plasmon_and_onset": "none, as they are those of the mean ε", "lowest_plasmon_eV": 16.2, "interband_onset_eV": null, "reflectance_percent": {"450 nm": 58, "550 nm": 59, "633 nm": 62, "650 nm": 62}, "permittivity_at_633_nm": {"ε1": 2.7, "ε2": 37}, "interband_ε2": {"0.5 eV": 56, "0.75 eV": 48, "1 eV": 42, "1.25 eV": 39, "1.5 eV": 36, "2 eV": 35, "3 eV": 23, "5 eV": 16}, "colour_CIELAB": {"L*": 81, "a*": 2, "b*": 1, "C*": 2}, "sunlight_absorbed_by_an_opaque_piece_percent": 39, "daylight_through_a_10_nm_film_percent": 14, "width_of_hyperbolic_range_eV": 0.0, "absorption_of_a_small_sphere_in_water_um2_per_um3": {"400 to 700 nm": 9.2, "700 to 1350 nm": 3.2}, "mean_interband_ε2_from_800_to_2500_nm": 43}, "ground_state": {"method": "r²SCAN", "program": "dft", "energy_above_hull_meV_per_atom": 5, "magnetic_order": "none"}, "notes_on_the_results": {"notes": ["The free electrons' plasma energy is 3.89 eV (4.0 across c and 3.7 along c). The mean ε₁ first rises through zero at 0.63 eV, but with an ε₂ of 55 that is too damped to count as a plasmon. The lowest zero that is sharp, or has little loss, is the plasmon at 16.20 eV.", "The mean ε₂ of the transitions between bands is already over 1 at 0.3 eV, the lowest energy that is looked at, so no onset is given. A clear window, in which it stays under 1 just above the plasmon, is looked for only where the plasmon lies under 5 eV.", "The absorption of a small sphere of it in water has no strong, clear peak between 0.5 and 5 eV, but rises to 34 μm² per μm³ by 5 eV. The sphere's plasmon needs ε₁ near −3.5 and a small ε₂.", "From 3.29 eV to 3.53 eV, ε₁ is negative for one polarisation and positive for another, and that is the widest of several such stretches. But to count as hyperbolic it has to be larger in size than ε₂ in both, and no such range is 0.05 eV wide. Within that stretch it comes nearest at 3.42 eV, where ε is 1.3 + 19i across c and −1.3 + 18i along c.", "The remaining notes are on the crystal's structure and ground state.", "Learned potentials relaxed some other structures of this formula and put them higher, and DFT didn't calculate them, so one may still be lower."]}, "run_times": {"this_property": ["r²SCAN single point with independent-particle optics (8 atoms, 490 k-points, 79 empty bands): 17 min on 4 vCPUs (AMD EPYC)."]}}